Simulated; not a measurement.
{"formula": "TiGeO4", "space_group": "P2_1/c", "property": "point defect", "of": {"defect": "Al on Ge's site"}, "method": {"name": "HSE06 supercell at one k-point, with the atoms held where r²SCAN left them after a search in PBEsol, and corrected for its size", "program": "VASP 6.6.1, with our DFT code for the band gap and the permittivities, and pydefect 0.10.1 for the correction", "known_error": "Only two deep acceptors' levels were checked, which were 0.06 and 0.13 eV deeper than measured; it binds localised holes less deeply than our study in r²SCAN, by up to 2 eV in the widest gaps."}, "notes": ["Charges from +1 to −1 were calculated, in a supercell of 96 atoms whose images lie 10.7 Å apart. There, at one mean-value k-point, away from Γ, VASP relaxed nine defect structures with PBEsol, and then, with r²SCAN, the best at each charge that the defect held. A relaxation stops, often at its first step in the second functional, once it is predicted to gain under 4 meV more in the first or 8 meV in the second, and that gain is counted. One that runs out of steps may have up to 50 meV left. The size correction (after Kumagai and Oba) uses a static permittivity of 33 to 188 by axis.", "This Al has no valence electron left to give once the defect's charge is −1, so at +1 the further holes are on the host's atoms. Only the nearest neighbours are listed, so longer bonds may be left out.", "In such a compound of Ti, HSE06's gap may be too wide as well as too narrow, and the levels' depths err with it.", "The remaining notes are on the crystal's structure and ground state.", "The gap in r²SCAN is typically 20 to 30% too narrow, by our tests."], "caution": "Some of these results are doubtful; see the notes after them.", "values": {"host_band_gap_eV": 3.22, "stable_charges": [1, -1], "transition_levels": [{"charges": "+1/-1", "above_valence_band_eV": 0.32, "below_conduction_band_eV": 2.9}]}, "structure": {"cell": {"a": 5.373, "b": 4.492, "c": 5.347, "beta": 113.47}, "sites": [["Ti", "2a", 0, 0, 0], ["Ge", "2d", 0.5, 0, 0.5], ["O", "4e", 0.1603, 0.1864, 0.3554], ["O", "4e", 0.3534, 0.7023, 0.6571]], "relaxed_in": "r²SCAN", "starting_structure": "a calculated one from the Alexandria database"}, "ground_state": {"method": "r²SCAN", "program": "our DFT code", "energy_above_hull_meV_per_atom": 46, "magnetic_order": "none"}, "notes_on_the_results": {"notes": ["VASP then ran HSE06 on three of the defect's structures and on the perfect cell, with the atoms held. Those are the states that were stable in r²SCAN or might become so, and the hybrid hasn't tested any other charge. The valence-band top is the perfect cell's highest level, moved by r²SCAN's step from its k-point to the true top, and the gap of 3.2 eV is HSE06's by our DFT code.", "As the Fermi level rises through the gap, the defect's charge goes from +1 to −1. (+1/−1) lies 0.32 eV above the valence-band top and 2.90 eV below the conduction-band bottom. It takes more than one electron at once (negative U), and there the charge 0 lies 0.12 eV higher.", "Counting from the valence-band top, the study from r²SCAN's energies, in the same gap, has (+1/0) unsettled at 0.06 eV; (0/−1) at 0.29 eV. That study's energy at a charge of 0 isn't plain r²SCAN's, whose self-interaction tends to spread a carrier. The trapped hole's energy is taken from its orbital, as calculated in the same structure without that carrier.", "At a charge of −1, it has 6 O at 1.88 to 1.92 Å, where Ge had 6 O at 1.87 to 1.91 Å. At a charge of +1, it has 6 O at 1.79 to 1.96 Å, where Ge had 6 O at 1.87 to 1.91 Å, and one O atom has moved 0.8 Å off its site, and two O have formed a bond of 1.51 Å.", "At a charge of +1, HSE06 leaves a force of 0.9 eV/Å, net of any in the perfect cell, on an atom, so that state might gain up to some tenths of an eV by relaxing."]}, "run_times": {"this_property": ["Our DFT code, r²SCAN single point (12 atoms, 72 k-points): 7 s on 4 vCPUs (Intel Xeon).", "Our DFT code, HSE06 single point with band energies (12 atoms, 90 k-points, bands at 1 k-point): 43 s on 16 vCPUs (Intel Xeon).", "Our DFT code, r²SCAN single point with band energies (12 atoms, 160 k-points, bands at 4 k-points): 13 s on 4 vCPUs (Intel Xeon).", "Our DFT code, r²SCAN DFPT Γ-point phonons, permittivity and Born charges with their ground state (12 atoms, 120 k-points, further k-points of its own for the field's response): 38 s on 16 vCPUs (AMD EPYC).", "Our DFT code, r²SCAN DFPT Γ-point phonons with their ground state (12 atoms, 480 k-points): 62 s on 16 vCPUs (AMD EPYC).", "pydefect, finite-size charge corrections, 17 runs: 2 to 3 s each on 4 vCPUs, summing to 36 s.", "Its runs, timed or not, include those on the perfect crystal, and the semilocal search for the defect's structures."]}}